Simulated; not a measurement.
{"formula": "Zn3AsI2Cl", "space_group": "Pm", "property": "relaxed structure and formation energy", "method": {"name": "r²SCAN+rVV10", "program": "dft"}, "notes": ["A learned potential took the relaxation's first steps, and DFT finished it. No distortion of lower symmetry was looked for, except any that an order of spins or orbitals brings, so the crystal may be unstable against one.", "The values with spin–orbit coupling rest on a further run, with no atom moved. All the others leave it out.", "The hull is built from a list of measured and predicted phases of these elements, in the same method. Most of those were relaxed by a learned potential and then loosely by DFT, which in a few left the potential's cell as it was.", "A label such as Zn1 counts that element's sites, in the structure's order.", "Our list of phases has no other structure of this formula, so none was compared.", "The gap in r²SCAN+rVV10 is typically 20 to 30% too narrow, by our tests."], "structure": {"cell": {"a": 6.919, "b": 4.128, "c": 6.903, "beta": 89.83}, "sites": [["Zn", "1a", 0, 0, 0], ["Zn", "1a", 0.2763, 0, 0.5237], ["Zn", "1b", 0.4544, 0.5, 0.9561], ["As", "1a", 0.314, 0, 0.8635], ["I", "1a", 0.9335, 0, 0.3729], ["I", "1b", 0.4667, 0.5, 0.3601], ["Cl", "1b", 0.8115, 0.5, 0.903]], "relaxed_in": "r²SCAN+rVV10", "before_relaxation": {"source": "a calculated one, made by putting other elements into a structure from the Materials Project or the Crystallography Open Database and relaxing it with the learned potential PET-OMat", "space_group": "Pm", "cell": {"a": 7.081, "b": 4.205, "c": 7.093, "beta": 90.48}, "sites": [["Zn", "1a", 0, 0, 0], ["Zn", "1a", 0.2752, 0, 0.5252], ["Zn", "1b", 0.4487, 0.5, 0.9568], ["As", "1a", 0.31, 0, 0.8634], ["I", "1a", 0.9371, 0, 0.3669], ["I", "1b", 0.4627, 0.5, 0.3609], ["Cl", "1b", 0.8051, 0.5, 0.9118]]}}, "values": {"formation_energy_eV_per_atom": -0.644, "energy_above_hull_meV_per_atom": 29, "cohesive_energy_eV_per_atom": 2.41, "band_gap_eV": 1.54, "gap_is_direct": true, "least_direct_gap_eV": 1.54, "density_g_per_cm3": 4.72, "volume_Å3_per_atom": 28.17, "magnetic_order": "none", "formation_energy_with_spin_orbit_eV_per_atom": -0.637, "band_gap_with_spin_orbit_eV": 1.52, "least_direct_gap_with_spin_orbit_eV": 1.52, "dimensions_of_bonding": 3, "is_polar": true, "nearest_neighbours_Å": {"Zn–As": 2.36, "Zn–Cl": 2.5, "Zn–I": 2.59}, "neighbours": {"Zn1": "1 As at 2.37 Å, 2 Cl at 2.53 Å and 1 I at 2.61 Å [ZnAsCl₂I tetrahedron, angles 100 to 123°]", "Zn2": "1 As at 2.36 Å and 3 I (1 at 2.59 and 2 at 2.69 Å) [ZnAsI₃ tetrahedron, angles 100 to 120°]", "Zn3": "2 As at 2.37 Å, 1 Cl at 2.50 Å and 1 I at 2.79 Å [ZnAs₂ClI tetrahedron, angles 97 to 121°]", "As": "4 Zn (1 at 2.36 and 3 at 2.37 Å)", "I1": "2 Zn at 2.59 and 2.61 Å (104° apart)", "I2": "3 Zn (2 at 2.69 and 1 at 2.79 Å)", "Cl": "3 Zn (1 at 2.50 and 2 at 2.53 Å)"}, "shortest_distances_of_other_pairs_Å": {"Zn–Zn": 3.77}, "lowest_mixture_of_other_formulas": [{"formula": "Zn3AsI3", "space_group": "Pm", "share_of_atoms": 0.667, "formation_energy_eV_per_atom": -0.516, "structure_is_by_analogy": true}, {"formula": "ZnCl2", "space_group": "P4_2/nmc", "share_of_atoms": 0.214, "formation_energy_eV_per_atom": -1.424, "structure_is_from": "the Materials Project"}, {"formula": "Zn3As2", "space_group": "I4_1/acd", "share_of_atoms": 0.119, "formation_energy_eV_per_atom": -0.199, "structure_is_from": "the Materials Project"}], "energy_above_that_mixture_meV_per_atom": 29}, "notes_on_the_results": {"notes": ["Through its 1 As, 1 I and 2 Cl, Zn1 shares corners with 8 Zn (Zn–As/I/Cl–Zn 104 to 118°). Through its 1 As and 3 I, Zn2 shares corners with 8 Zn (Zn–As/I–Zn 100 to 114°). Through its 2 As, 1 I and 1 Cl, Zn3 shares corners with 10 Zn (Zn–As/Cl/I–Zn 106 to 121°).", "The formation energy is relative to hcp Zn, grey As, solid I₂ and Cl₂ molecules.", "No moments survive from a start with parallel spins.", "The band gap is direct, at Γ."], "on_the_method": {"known_error": "On compounds with a large volume per atom in our tests, it missed measured formation enthalpies by 0.06 eV per atom and volumes by 1.7% on average. Its competing phases and elements may have used any of our builds. Put on one zero, their energies agreed within 0.13 meV per atom in nine of ten, but about one magnetic run in fifty ended in another state."}}, "run_times": {"relaxation_and_ground_state": ["The learned potential PET-MAD, first guess at the structure, which DFT may not use (7 atoms): 11 s on 4 vCPUs (AMD EPYC).", "r²SCAN+rVV10 single point, 3 runs (7 atoms): from 10 s (32 k-points) to 26 s (48 k-points, spin-polarised) on 4 vCPUs (Intel Xeon), summing to 61 s.", "r²SCAN+rVV10 relaxation (7 atoms, 48 k-points, 6 steps): 34 s on 4 vCPUs (Intel Xeon).", "r²SCAN+rVV10 single point with band energies (7 atoms, 48 k-points, bands at 100 k-points): 16 s on 16 vCPUs (Intel Xeon).", "r²SCAN+rVV10 single point with band energies (7 atoms, 48 k-points, bands at 5 k-points): 12 s on 4 vCPUs (Intel Xeon).", "r²SCAN+rVV10+SOC single point with band energies (7 atoms, 32 k-points, bands at 11 k-points): 13 s on 16 vCPUs (Intel Xeon).", "Together these used 16 vCPU-minutes."]}}